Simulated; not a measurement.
{"formula": "YMn3Ni2", "space_group": "Amm2", "property": "orbital make-up of the electronic states", "method": {"name": "r²SCAN, with Löwdin's projections of the states", "program": "our DFT code", "known_error": "In our tests on 61 crystals, our DFT code and VASP agreed within 0.05 eV on a centre and 1 point on a share nine times in ten, but another choice of orbitals often changes a share by 10 to 60% of itself, and typically moves a centre by 0.1 eV, or by 0.3 for an early metal's d and 0.7 for a metal's p."}, "notes": ["Our DFT code projects the states on free atoms' orbitals, made orthogonal by Löwdin's method, and our own script averages over energy, so counts and shares are approximate.", "A shell's centre is the mean energy of the middle 80% of its filled states, over all its element's atoms, and its marks are the means around their 10% and 90% points. Its count includes its share of the bonds, so a formally empty shell has one too.", "Energies are from the Fermi level, and states are counted down to −12 eV, or −17 for Y 4d. A shell may have gaps between its marks, so its centre is a mean and needn't be a level. Weight in a distant band can pull a mark far out, and the centre too.", "Densities of states are of both spins, and are converged to about 5%, except beside narrow peaks and in dips. Those at the Fermi level are averaged over about 0.1 eV, so beside a steep edge they take in its tail.", "The rest of the states lies in shells that aren't named, such as most elements' outer s, or in no orbital, as between the atoms. Most metals' empty p shells aren't projected on, so their neighbours' counts and shares take in part of that weight.", "The d shell of Y is wide enough to take in part of the neighbours' states, so its weight in the filled states and at the Fermi level can be too high.", "The remaining notes are on the crystal's structure and ground state.", "r²SCAN can give a metal moments that are too large, or that the real one lacks, and can choose the wrong order.", "r²SCAN's large moments on Mn made several metals' volumes over 5% too large in our tests."], "caution": "The crystal's structure or ground state is in some doubt; see the notes after the results.", "structure": {"cell": {"a": 4.061, "b": 9.03, "c": 5.124}, "sites": [["Y", "2a", 0, 0, 0], ["Mn", "2b", 0.5, 0, 0.4941], ["Mn", "4e", 0.5, 0.248, 0.263], ["Ni", "4d", 0, 0.1656, 0.5161]], "relaxed_in": "r²SCAN", "starting_structure": "a calculated one from the Alexandria database"}, "values": {"filled_shells": {"Y 4d": {"electrons_per_atom": 2.3, "centre_eV": -2.26, "lower_mark_eV": -4.7, "upper_mark_eV": -0.3}, "Mn 3d": {"electrons_per_atom": 5.6, "centre_eV": -3.19, "lower_mark_eV": -4.4, "upper_mark_eV": -1.2}, "Ni 3d": {"electrons_per_atom": 8.9, "centre_eV": -2.03, "lower_mark_eV": -3.5, "upper_mark_eV": -1.1}}, "states_at_the_fermi_level_per_eV_per_atom": 0.62, "mean_states_per_eV_per_atom_in_ranges_from_the_fermi_level": {"−1.5 to 0 eV": 0.98, "−0.3 to 0 eV": 0.56, "0 to 0.3 eV": 0.69, "0 to 1.5 eV": 0.94}, "shares_at_the_fermi_level_percent": {"Mn 3d": 39, "Y 4d": 20, "Ni 3d": 16, "the rest": 25}, "states_at_the_fermi_level_per_eV_per_atom_of_its_element": {"Y 4d": 0.74, "Mn 3d": 0.48, "Ni 3d": 0.3}}, "ground_state": {"method": "r²SCAN", "program": "our DFT code", "energy_above_hull_meV_per_atom": 11, "magnetic_order": "antiferromagnetic", "kind_of_order_is_decided_in_this_method": false}, "notes_on_the_results": {"notes": ["Within 1.5 eV of the Fermi level the density of states, per eV and atom and averaged over about 0.1 eV, is highest (1.83) at −1.40 eV. Within 1.5 eV of the Fermi level it is lowest (0.53) at −0.30 eV.", "The remaining notes are on the crystal's structure and ground state.", "The crystal's relaxation began in space group Cmmm with 6 atoms in the primitive cell, and didn't keep that symmetry.", "The magnetic order is undecided, since the lowest states are too close to rank with confidence.", "A non-collinear magnetic order, of which none was calculated, is likely to be lower.", "The starting and relaxed structures are both distorted forms of one more symmetric crystal, but about different axes of it. The given structure, and any values by direction, are those of one domain of that distortion. A mixture of domains, or warmth, could average the distortion out."]}, "run_times": {"this_property": ["Our DFT code, r²SCAN single point with density of states (12 atoms, 252 k-points, 1,664-point k-mesh for the density of states, spin-polarised): 2.0 min on 16 vCPUs (AMD EPYC)."]}}